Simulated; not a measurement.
{"formula": "ScZr3Ti2", "space_group": "P-62m", "property": "magnetic ordering temperature, exchange couplings and magnons", "method": {"name": "r²SCAN linear response, with a classical Monte Carlo", "program": "The DFT code and UppASD 6.0.2"}, "notes": ["The spins are turned slightly, with all the electrons free to relax, and the energy is mapped on E = −Σ J e·e over pairs of unit vectors, so a positive J favours parallel spins.", "The Curie–Weiss temperature is much rougher than an ordering temperature, and can have the wrong sign where couplings compete.", "A coupling's neighbours are the number of such pairs that an atom of its first site has, on average.", "The remaining notes are on the crystal's structure and ground state.", "r²SCAN can give a metal moments that are too large, or that the real one lacks, and can choose the wrong order."], "caution": "Some of these results are doubtful; see the notes after them.", "structure": {"cell": {"a": 5.504, "c": 4.983}, "sites": [["Sc", "1a", 0, 0, 0], ["Zr", "3g", 0.3502, 0, 0.5], ["Ti", "2c", "1/3", "2/3", 0]], "relaxed_in": "r²SCAN", "starting_structure": "a calculated one from the Open Quantum Materials Database"}, "values": {"neel_temperature_K": 522, "mean_field_temperature_K": 706, "curie_weiss_temperature_K": -185, "model_keeps_the_order": true, "magnon_bandwidth_meV": 584, "fastest_magnon_speed_km_per_s": 160, "mean_spins_with_what_they_induce_μB": {"Ti": 0.73}, "chief_couplings": [{"pair": "Ti–Ti", "distance_Å": 3.18, "neighbours": 3, "spins": "opposed", "J_meV": -40.0}, {"pair": "Ti–Ti", "distance_Å": 4.98, "neighbours": 2, "spins": "parallel", "J_meV": 18.4}, {"pair": "Ti–Ti", "distance_Å": 5.5, "neighbours": 6, "spins": "parallel", "J_meV": 1.3}, {"pair": "Ti–Ti", "distance_Å": 5.91, "neighbours": 6, "spins": "opposed", "J_meV": 0.47}, {"pair": "Ti–Ti", "distance_Å": 7.42, "neighbours": 12, "spins": "parallel", "J_meV": 1.6}]}, "ground_state": {"method": "r²SCAN", "program": "dft", "energy_above_hull_meV_per_atom": 68, "magnetic_order": "antiferromagnetic"}, "notes_on_the_results": {"notes": ["The state that began with all its spins parallel has lost its moments, and lies 25 meV per spin above this order in r²SCAN, which is far less than parallel spins do in the model. So its spins don't follow the model, and none of these values can be relied on.", "In this calculation it is a metal.", "All of one atom's couplings add up to: Ti +183 meV. In such a sum each counts as positive where it favours this order. The model fades them out between 12 and 24 Å, and each sum is of the faded ones, though the chief couplings are given whole. In the model, parallel spins lie 115 meV per spin above this order, with the structure held.", "In the model this order is stable against every small turn, so no spiral, canting or other order lies lower.", "Moments this small change their size as they turn, which the model leaves out, so the temperatures may be wrong by a factor of two or more.", "The magnons are from linear spin-wave theory without anisotropy. The higher magnons would be broadened by the electrons' spin flips. The model holds these small moments at a fixed size, so its magnons may be far off.", "The response is on a k-mesh of 810 points, with a smearing of 0.1 eV.", "A metal's distant couplings converge slowly. In our test on 142 metals of up to 16 atoms, by the force theorem, a k-mesh 1.5 times as fine, with the couplings faded out by 36 Å, changed the mean-field temperature by a median 1%. It changed those stiffnesses and magnon speeds that we would give as values by a median 3%, and one in ten by over 14%, and it reversed the order's stability against small turns in 9 of the metals."]}, "run_times": {"this_property": ["r²SCAN single point (6 atoms, 150 k-points, spin-polarised, light settings): 20 s on 4 vCPUs (Intel Xeon).", "r²SCAN single point with exchange couplings (6 atoms, 810 k-points, spin-polarised): 9.0 min on 8 vCPUs (Intel Xeon).", "UppASD, classical Heisenberg Monte Carlo temperature scan with the model's ground state and spin waves (2 spins and 857 couplings per cell, supercells of some thousands of spins): 8.6 min on 2 vCPUs (AMD EPYC).", "Together these used 90 vCPU-minutes."]}}